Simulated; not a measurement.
{"formula": "Y4GeTe3", "space_group": "Cmmm", "property": "Bader charges", "method": {"name": "r²SCAN+rVV10, with Bader's analysis of the density", "program": "our DFT code", "known_error": "In our tests on over 100 crystals, our DFT code's and VASP's mean charges of an element differed by 0.01 e in the median, and by about 0.3 e at most, in perchlorates, where our DFT code's match a calculation with all the electrons."}, "notes": ["Sites are numbered by element in the order of the structure's list, and are given only where an element's atoms differ by 0.05 e or more.", "A Bader charge is not an oxidation state: in a salt it's usually smaller, and in an alloy it also counts how the atoms share the space.", "Our own script averages the atoms' charges, and gives any maximum of the density on a bond between two like atoms of a non-metal or metalloid to those atoms.", "Electrons between the atoms, as in an electride, count as an atom's unless the density has a maximum there.", "The values leave out spin–orbit coupling."], "values": {"mean_charges_e": {"Y": 1.69, "Ge": -2.23, "Te": -1.5}, "charges_of_unlike_sites_e": {"Te1": -1.43, "Te2": -1.54}, "mean_basin_volumes_Å3": {"Y": 16.9, "Ge": 36.1, "Te": 40.7}}, "structure": {"cell": {"a": 8.679, "b": 12.172, "c": 4.273}, "sites": [["Y", "4g", 0.276, 0, 0], ["Y", "4j", 0, 0.2659, 0.5], ["Ge", "2c", 0.5, 0, 0.5], ["Te", "2d", 0, 0, 0.5], ["Te", "4e", 0.25, 0.25, 0]], "relaxed_in": "r²SCAN+rVV10", "starting_structure": "a calculated one from the Alexandria database"}, "ground_state": {"method": "r²SCAN+rVV10", "program": "our DFT code", "energy_above_hull_meV_per_atom": 4, "magnetic_order": "none"}, "run_times": {"this_property": ["Our DFT code, r²SCAN+rVV10 single point with Bader charges (8 atoms, 384 k-points): 33 s on 4 vCPUs (AMD EPYC)."]}}